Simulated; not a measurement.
{"material": "amorphous Sn₆₀Zn₂₂In₁₂Zr₆ oxide", "family": "amorphous oxide semiconductors", "design": {"base": "Sn", "second": "Zn", "second_percent": 22, "third": "Zr", "third_percent": 6, "fourth": "In", "fourth_percent": 12}, "nominal_atomic_percent": {"In": 4.41, "O": 63.24, "Sn": 22.06, "Zn": 8.09, "Zr": 2.21}, "method": "One cell of this glass, which learned potentials quenched from the melt and DFT then relaxed. One cell's values scatter about the glass's. Springs kept the hot anions from pairing. So fast a quench leaves more disorder than a real glass has, and the composition may really crystallise or unmix. VASP then calculated the cells in r²SCAN+rVV10 at one k-point, without spin. A cell counts as relaxed if no force is over 0.15 eV/Å. A learned potential proposes how the ions follow a strain or a field, and directions in which it slides are pinned. That can leave one cell's modulus a fifth too high. The moduli are Voigt's averages, an upper bound. Neighbours are counted within 1.32 times the cation's usual distance to its three nearest anions, and their means are over the cations. The mean bond length averages each kind of bond's median. The formation energy is from the elements' crystals and molecules, whose runs had their own cutoff and k-meshes, with no correction. The electrons' responses are plain r²SCAN's. ε∞ is from our DFT code, by perturbation theory on a 3×3×3 mesh, with the cells as VASP had relaxed them. The ions' part of κ is VASP's, with Born charges from a finite field at one k-point. The spectrum is VASP's, of independent electrons on a 3×3×3 mesh, with the empty bands raised by HSE06's shift. Tauc's line is fitted where α is 30,000 to 200,000 per cm, and no gap is given where it ends well below the cells' lowest transitions. The index is at 633 nm, from our DFT code's ε∞, with that spectrum's dispersion.", "check_against_measurements": {"summary": "Against measurements on dense films and bulk glasses of oxides and oxynitrides, this method's mean error, and its root-mean-square error in a change, were: density 1% low and 5% (45 cases); Young's modulus 18% low and 21% (29 cases); index 1% high and 3% (34 cases); dielectric constant κ 3% low and 37% (76 cases); Tauc gap 13% low and 23% (31 cases, and 1 with no value). Over amorphous materials of all sorts, they were 1% high and 2% for 50 bond lengths, and 1% high and 13% for 53 coordination numbers. No formation energy or thermal conductivity was compared. Those cases had ε∞ from VASP's finite field at one k-point, so the index and κ with our DFT code's ε∞ haven't been compared with measurements.", "properties": {"density": {"bar": "met", "least_change_taken_as_resolved": "12%"}, "Young's modulus": {"bar": "missed, with an error in a change of 21% (23% among films), against a bar of 11% and 64% for predicting no change", "least_change_taken_as_resolved": "26%"}, "refractive index": {"bar": "missed, with an error in a change of 4.1% among films, against a bar of 3.5% and 19% for predicting no change", "least_change_taken_as_resolved": "7%"}, "dielectric constant κ": {"bar": "missed, with an error in a change of 37% (45% among films), against a bar of 15% and 90% for predicting no change", "least_change_taken_as_resolved": "57%"}, "mean bond length": {"bar": "missed, with an error in a change of 2.7% among films, against a bar of 2% and 22% for predicting no change", "least_change_taken_as_resolved": "4%"}, "mean coordination number": {"bar": "missed, with an error in a change of 13% (15% among films), against a bar of 10% and 69% for predicting no change", "least_change_taken_as_resolved": "17%"}}}, "atoms_in_the_cell": {"In": 6, "O": 65, "Sn": 22, "Zn": 8, "Zr": 2}, "density_g_per_cm3": 6.384, "youngs_modulus_gpa": 122.332, "mean_coordination": 5.658, "mean_bond_length_angstrom": 2.073, "formation_energy_ev_per_atom": -1.822, "static_dielectric_constant": 14.432, "refractive_index": 2.148, "bulk_modulus_gpa": 123.639, "shear_modulus_gpa": 45.814, "electronic_dielectric_constant": 4.363, "hse06_gap_between_levels_at_gamma_ev": 2.144, "failures": [], "structure_from_the_learned_potential": {"cubic_cell_side_angstrom": 10.96, "positions_angstrom": {"In": [[6.506, 10.289, 1.023], [9.444, 1.334, 0.586], [8.656, 10.381, 3.664], [7.434, 1.983, 5.834], [6.26, 3.016, 1.006], [7.093, 6.363, 0.257]], "O": [[6.89, 3.46, 2.971], [0.306, 7.751, 0.56], [6.523, 1.22, 10.908], [5.477, 9.783, 10.067], [6.122, 6.949, 9.461], [4.502, 4.624, 4.596], [0.346, 4.88, 0.236], [7.161, 10.409, 8.43], [10.393, 0.015, 7.283], [4.433, 0.257, 7.415], [0.494, 1.384, 1.491], [9.277, 5.371, 4.682], [2.948, 5.163, 9.505], [0.699, 4.984, 5.904], [2.367, 5.725, 4.073], [8.842, 3.397, 1.007], [7.563, 4.027, 6.219], [0.99, 7.264, 9.165], [10.034, 9.644, 2.157], [9.697, 9.044, 5.587], [9.055, 2.483, 4.182], [10.711, 0.086, 10.176], [3.602, 0.569, 10.232], [6.69, 6.705, 4.841], [9.777, 2.463, 9.761], [7.184, 8.277, 1.234], [7.975, 0.036, 5.567], [8.871, 5.966, 2.007], [1.723, 9.982, 0.491], [4.491, 8.249, 7.839], [2.153, 9.626, 8.927], [1.433, 8.37, 6.25], [5.415, 2.347, 5.565], [8.973, 6.337, 10.306], [0.086, 3.82, 3.087], [8.407, 8.151, 3.574], [2.131, 9.536, 3.357], [2.466, 5.477, 1.529], [3.99, 0.927, 4.001], [2.095, 2.693, 4.835], [6.185, 9.658, 3.463], [2.835, 6.162, 6.963], [3.414, 7.503, 10.5], [3.195, 3.177, 7.111], [8.412, 4.56, 8.471], [8.051, 0.468, 1.944], [10.931, 4.75, 8.386], [5.339, 5.122, 7.572], [2.117, 0.106, 6.254], [1.575, 1.78, 8.808], [4.418, 3.474, 2.047], [10.393, 2.6, 6.463], [9.64, 8.84, 8.791], [0.362, 7.402, 3.564], [2.362, 2.836, 0.132], [6.582, 4.41, 10.498], [9.81, 6.578, 6.917], [7.692, 8.084, 7.088], [5.908, 5.999, 1.998], [4.178, 7.472, 3.256], [4.874, 2.738, 9.265], [3.808, 9.04, 5.291], [6.973, 1.98, 7.991], [4.441, 9.967, 1.523], [10.926, 0.338, 4.215]], "Sn": [[4.288, 6.474, 8.704], [6.529, 3.841, 8.545], [8.578, 7.258, 5.39], [3.191, 9.565, 7.186], [8.664, 9.936, 7.269], [8.785, 4.113, 2.936], [1.613, 0.992, 10.711], [5.617, 0.762, 9.107], [0.415, 10.126, 5.782], [4.174, 10.012, 3.503], [3.559, 9.541, 10.667], [1.713, 6.319, 10.859], [9.689, 4.43, 10.133], [0.848, 6.373, 7.433], [9.915, 7.672, 2.106], [4.081, 5.398, 2.667], [3.616, 1.501, 5.94], [0.318, 9.126, 9.903], [0.093, 2.33, 4.543], [2.944, 3.177, 9.178], [6.372, 7.671, 3.073], [2.733, 4.519, 5.677]], "Zn": [[1.285, 3.673, 1.485], [6.284, 8.677, 8.575], [8.737, 7.109, 8.59], [10.689, 1.675, 8.26], [0.306, 5.536, 4.0], [5.121, 2.738, 3.697], [6.032, 5.097, 5.683], [0.805, 10.498, 2.287]], "Zr": [[2.352, 7.781, 4.329], [9.555, 4.412, 6.718]]}}, "structure_relaxed_by_dft": {"cubic_cell_side_angstrom": 10.949, "positions_angstrom": {"In": [[6.506, 10.277, 0.999], [9.43, 1.338, 0.583], [8.632, 10.383, 3.651], [7.425, 1.979, 5.83], [6.243, 3.014, 0.998], [7.09, 6.356, 0.259]], "O": [[6.876, 3.441, 2.971], [0.305, 7.749, 0.561], [6.525, 1.223, 10.886], [5.477, 9.768, 10.056], [6.117, 6.931, 9.451], [4.493, 4.616, 4.585], [0.351, 4.87, 0.235], [7.153, 10.399, 8.411], [10.388, 0.007, 7.278], [4.429, 0.261, 7.404], [0.492, 1.402, 1.497], [9.262, 5.359, 4.685], [2.947, 5.156, 9.504], [0.7, 4.978, 5.897], [2.358, 5.722, 4.068], [8.837, 3.401, 1.009], [7.554, 4.021, 6.233], [0.987, 7.258, 9.155], [10.018, 9.647, 2.151], [9.694, 9.028, 5.581], [9.043, 2.464, 4.174], [10.689, 0.083, 10.178], [3.605, 0.565, 10.214], [6.685, 6.692, 4.829], [9.759, 2.461, 9.746], [7.184, 8.273, 1.232], [7.979, 0.039, 5.562], [8.833, 5.966, 2.015], [1.726, 9.975, 0.499], [4.48, 8.243, 7.844], [2.138, 9.621, 8.915], [1.427, 8.352, 6.25], [5.406, 2.345, 5.576], [8.97, 6.342, 10.309], [0.076, 3.82, 3.081], [8.397, 8.149, 3.573], [2.131, 9.534, 3.36], [2.463, 5.48, 1.53], [3.983, 0.927, 3.996], [2.09, 2.697, 4.822], [6.187, 9.649, 3.487], [2.837, 6.152, 6.97], [3.405, 7.499, 10.493], [3.167, 3.172, 7.106], [8.417, 4.573, 8.465], [8.031, 0.476, 1.933], [10.937, 4.746, 8.382], [5.331, 5.119, 7.555], [2.111, 0.109, 6.244], [1.568, 1.776, 8.803], [4.408, 3.463, 2.035], [10.401, 2.594, 6.449], [9.621, 8.829, 8.789], [0.351, 7.401, 3.555], [2.373, 2.829, 0.136], [6.587, 4.402, 10.48], [9.806, 6.573, 6.909], [7.679, 8.069, 7.072], [5.891, 5.997, 1.989], [4.173, 7.475, 3.255], [4.874, 2.737, 9.234], [3.804, 9.033, 5.295], [6.991, 1.977, 7.989], [4.448, 9.947, 1.531], [10.921, 0.336, 4.205]], "Sn": [[4.285, 6.463, 8.69], [6.534, 3.843, 8.521], [8.575, 7.246, 5.379], [3.188, 9.561, 7.182], [8.657, 9.918, 7.259], [8.768, 4.107, 2.937], [1.612, 0.989, 10.702], [5.621, 0.764, 9.087], [0.416, 10.111, 5.77], [4.18, 9.998, 3.509], [3.562, 9.532, 10.666], [1.711, 6.312, 10.847], [9.677, 4.428, 10.135], [0.849, 6.376, 7.42], [9.895, 7.673, 2.096], [4.073, 5.384, 2.666], [3.603, 1.506, 5.935], [0.317, 9.119, 9.893], [0.096, 2.326, 4.526], [2.942, 3.172, 9.173], [6.366, 7.665, 3.069], [2.729, 4.519, 5.673]], "Zn": [[1.282, 3.655, 1.489], [6.284, 8.66, 8.559], [8.72, 7.087, 8.582], [10.674, 1.674, 8.244], [0.308, 5.532, 3.987], [5.11, 2.721, 3.694], [6.025, 5.085, 5.666], [0.805, 10.496, 2.296]], "Zr": [[2.347, 7.775, 4.321], [9.565, 4.404, 6.719]]}}, "run_times": ["r²SCAN response to a field in our DFT code, 4 runs (98 to 103 atoms): 26 to 35 s each on one H100."]}